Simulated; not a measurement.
{"formula": "MgNiF6", "space_group": "R-3", "property": "relaxed structure and formation energy", "method": {"name": "r²SCAN+U (U = 2.4 eV on Ni)", "program": "dft", "known_error": "On oxides and halides with a U in our tests, it missed measured formation enthalpies by 0.03 eV per atom and volumes by 1% on average. Its competing phases and elements may have used any of our builds. Put on one zero, their energies agreed within 0.13 meV per atom in nine of ten, but about one magnetic run in fifty ended in another state."}, "notes": ["A learned potential took the relaxation's first steps, and DFT finished it. No distortion of lower symmetry was looked for, except any that an order of spins or orbitals brings, so the crystal may be unstable against one.", "The hull is built from a list of measured and predicted phases of these elements, in the same method. Most of those were relaxed by a learned potential and then loosely by DFT, which in a few left the potential's cell as it was.", "The energies of the metals with a U, and of O₂, F₂ and Cl₂, each have a shift that is fitted to measured formation enthalpies.", "In our tests on fluorides of Cr and Co, the method favoured the metal's higher valence by about 0.2 eV per metal atom, which bears on the energy above the hull.", "The formation energy is relative to hcp Mg, Ni's fitted energy and F₂'s fitted energy.", "The relaxed crystal is itself among the listed phases, one from the Materials Project.", "In a compound of low-spin Fe, Co or Ni without moments, the gap in r²SCAN+U can be too wide as well as too narrow."], "structure": {"cell": {"a": 4.831, "c": 13.021}, "sites": [["Mg", "3a", 0, 0, 0], ["Ni", "3b", 0, 0, 0.5], ["F", "18f", 0.0193, 0.3086, 0.5789]], "relaxed_in": "r²SCAN+U (U = 2.4 eV on Ni)", "before_relaxation": {"source": "a calculated one from the Materials Project", "space_group": "R-3", "cell": {"a": 4.803, "c": 13.071}, "sites": [["Mg", "3a", 0, 0, 0], ["Ni", "3b", 0, 0, 0.5], ["F", "18f", 0.0153, 0.3095, 0.5788]]}}, "values": {"formation_energy_eV_per_atom": -2.413, "energy_above_hull_meV_per_atom": 0, "band_gap_eV": 2.48, "gap_is_direct": true, "least_direct_gap_eV": 2.48, "density_g_per_cm3": 3.73, "volume_Å3_per_atom": 10.97, "magnetic_order": "none", "dimensions_of_bonding": 3, "is_polar": false, "nearest_neighbours_Å": {"Ni–F": 1.77, "Mg–F": 1.99}, "neighbours": {"Mg": "6 F at 1.99 Å [MgF₆ octahedron]", "Ni": "6 F at 1.77 Å [NiF₆ octahedron]", "F": "1 Ni at 1.77 Å and 1 Mg at 1.99 Å"}, "shortest_distances_of_other_pairs_Å": {"Mg–Ni": 3.53}, "lowest_mixture_of_other_formulas": [{"formula": "NiF3", "space_group": "R-3", "share_of_atoms": 0.5, "formation_energy_eV_per_atom": -1.849, "structure_is_from": "the Materials Project"}, {"formula": "MgF2", "space_group": "P4_2/mnm", "share_of_atoms": 0.375, "formation_energy_eV_per_atom": -3.849, "structure_is_from": "the Materials Project"}, {"formula": "F2", "share_of_atoms": 0.125}], "energy_above_that_mixture_meV_per_atom": -45}, "notes_on_the_results": {"notes": ["Through its 6 F, Mg shares corners with 6 Ni. Through its 6 F, Ni shares corners with 6 Mg.", "Learned potentials relaxed some other structures of this formula and put them higher, and DFT didn't calculate them. The nearest is in space group R-3m, and is estimated to lie about 135 meV per atom higher.", "No moments survive from a start with parallel spins.", "Occupations of the d shells' natural orbitals, out of 1 for each spin, with U = 2.4 eV on Ni: Ni, 1.00 × 3, 0.46 × 2 in both spins.", "The band gap is direct, at the zone-boundary point k = (0, 0.5, 1). Here k is in the reciprocal axes of the conventional cell."]}, "run_times": {"relaxation_and_ground_state": ["r²SCAN+U single point, 3 runs (8 atoms): from 7 s (100 k-points, spin-polarised) to 9 s (448 k-points) on 4 vCPUs (AMD EPYC), summing to 24 s.", "r²SCAN+U relaxation (8 atoms, 100 k-points, 7 steps): 11 s on 4 vCPUs (AMD EPYC).", "r²SCAN+U single point with band energies, 3 runs (8 atoms, 448 k-points): from 10 s (bands at 38 k-points) to 13 s (bands at 145 k-points) on 4 vCPUs (AMD EPYC), summing to 33 s.", "Together these used 4.5 vCPU-minutes."]}}